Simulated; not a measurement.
{"formula": "SnV2Cl6", "space_group": "C2/m", "property": "magnetic ground state among collinear orders", "method": {"name": "r²SCAN+U+rVV10 (U = 1 eV on V)", "program": "dft", "known_error": "On oxides and halides with a U in our tests, it told rightly whether a magnet has a net moment or is an antiferromagnet in 158 of 184, missed measured ordered moments by 0.3 μB on average, and gave an order to 10 of 11 that really have none. Its competing phases and elements may have used any of our builds. Put on one zero, their energies agreed within 0.13 meV per atom in nine of ten, but about one magnetic run in fifty ended in another state."}, "notes": ["The moments are spins alone, and a site's is that within a sphere whose radius is about 0.4 of its atom's shortest bond.", "The values with spin–orbit coupling rest on a further run, with no atom moved and the spins started along c. All the others leave it out.", "In our tests on five chlorides and bromides, the gap in r²SCAN with a U was up to 1.5 eV too narrow."], "caution": "Some of these results are doubtful; see the notes after them.", "structure": {"cell": {"a": 13.605, "b": 3.743, "c": 8.847, "beta": 101.32}, "sites": [["Sn", "2a", 0, 0, 0], ["V", "4i", 0.3249, 0, 0.6538], ["Cl", "4i", 0.0489, 0, 0.3283], ["Cl", "4i", 0.3015, 0, 0.367], ["Cl", "4i", 0.3429, 0, 0.9402]], "relaxed_in": "r²SCAN+U+rVV10 (U = 1 eV on V)", "starting_structure": "a calculated one from the Alexandria database"}, "values": {"magnetic_order": "antiferromagnetic", "kind_of_order_is_decided_in_this_method": true, "net_moment_μB_per_formula_unit": 0.0, "site_moments_μB": {"V": [2.5, -2.5]}, "with_spin_orbit": {"sizes_of_spin_moments_μB": {"V": 2.49}}, "without_it_on_the_same_k_points": {"sizes_of_spin_moments_μB": {"V": 2.5}}, "list_of_orders": [{"order": "the ground state's order (spins opposed in all of the V–V pairs at 3.67 Å, all at 5.89 Å and all at 6.96 Å)", "energy_meV_per_magnetic_atom": -8.2}, {"order": "spins opposed in all of the V–V pairs at 3.67 Å, none at 5.89 Å and all at 6.96 Å", "energy_meV_per_magnetic_atom": -8.1}, {"order": "spins opposed in all of the V–V pairs at 3.67 Å, all at 5.89 Å and none at 6.96 Å", "energy_meV_per_magnetic_atom": -8.0}, {"order": "spins opposed in all of the V–V pairs at 3.67 Å, none at 5.89 Å and none at 6.96 Å", "energy_meV_per_magnetic_atom": -7.9}, {"order": "parallel spins", "energy_meV_per_magnetic_atom": 0}]}, "ground_state": {"method": "r²SCAN+U+rVV10", "program": "dft", "energy_above_hull_meV_per_atom": 61}, "notes_on_the_results": {"notes": ["By their coarse meshes of k-points, the list's energies can be several meV off.", "Spins are opposed in all of the V–V pairs at 3.59 Å and in none at 3.74 Å. The spins form alternating (001) layers, 2.7 to 6.0 Å apart.", "This is the lowest state found from 18 collinear starts. The list's distances and energies, per V, are from rougher runs with fewer k-points, on the structure relaxed from parallel spins. With the two compared states relaxed and with the full k-points, this state lies 12.9 meV per V below parallel spins. The list leaves out further states, from −6.1 up."]}}